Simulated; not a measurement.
{"formula": "NiAuSn4", "space_group": "P2_1/c", "property": "electric field gradients and quadrupole couplings", "method": {"name": "r²SCAN", "program": "our DFT code", "known_error": "These runs use's own PAW data, which differ from the ground state's."}, "notes": ["The gradients are for atoms at rest. Vzz is the tensor's principal value of largest size. A coupling is the size of eQVzz/h, for the isotope's tabulated quadrupole moment Q (Stone, IAEA, INDC(NDS)-0833, 2021). A site's number counts its element's sites in the structure's order.", "Spin–orbit coupling is left out, which can move the gradients at and beside Au and Sn. In our tests it moved some heavy elements' by next to nothing, and Bi's in Bi₂Se₃ by over half.", "The remaining notes are on the crystal's structure and ground state.", "r²SCAN puts grey tin, the reference for Sn, about 0.1 eV per atom too far below white tin, the metal (against the real difference in Mehl et al., arXiv:2010.07168). So a metal's formation energy can be about 0.1 eV too high for each Sn atom, as our fit to measured intermetallics also finds, with a wide scatter. That changes its energy above the hull only where elemental Sn is a competing phase."], "caution": "Some of these results are doubtful; see the notes after them.", "values": {"sites": {"Ni": {"Vzz_1e21_V_per_m2": -1.15, "asymmetry": 0.35, "isotope": "61Ni", "quadrupole_coupling_size_MHz": 4.49, "highest_NQR_line_MHz": 2.29}, "Au": {"Vzz_1e21_V_per_m2": 22.6, "asymmetry": 0.39, "Vzz_axis": "at 79° to its shortest bond (to Sn)", "isotope": "197Au", "quadrupole_coupling_size_MHz": 299, "highest_NQR_line_MHz": 153}, "Sn1": {"Vzz_1e21_V_per_m2": 29.7, "asymmetry": 0.56}, "Sn2": {"Vzz_1e21_V_per_m2": -15.3, "asymmetry": 0.23}}}, "structure": {"cell": {"a": 6.503, "b": 6.537, "c": 6.615, "beta": 97.33}, "sites": [["Ni", "2a", 0, 0, 0], ["Au", "2d", 0.5, 0, 0.5], ["Sn", "4e", 0.0726, 0.1495, 0.6604], ["Sn", "4e", 0.3613, 0.6213, 0.6059]], "relaxed_in": "r²SCAN", "starting_structure": "a calculated one from the Alexandria database"}, "ground_state": {"method": "r²SCAN", "program": "our DFT code", "energy_above_hull_meV_per_atom": 89, "magnetic_order": "none"}, "notes_on_the_results": {"notes": ["By Löwdin's projections in our DFT code, Au's d orbitals hold 9.64 electrons, and dxy + dx²−y² − (dxz + dyz)/2 − dz² is −0.11, with z along the axis of Vzz. These counts move charge from anions to cations, so they compare only between sites with like neighbours, and to about 0.03 electron. A positive imbalance makes Vzz more positive, but uneven p orbitals, which aren't counted, often outweigh it.", "The gradient at Au is less sure than the known error says. Those of linear gold(I) were 11 to 38% too small, and those of square-planar gold(III) up to 1.9 mm/s off, most of all where the measured one is near zero.", "The gradient at Ni is less sure than the known error says. In our repeats of gradients over 0.3 × 10²¹ V/m² that passed our other checks, our DFT code's and VASP's sizes differed by over a quarter at 17 of 48 sites of Ni, against 4% of the sites of most other elements.", "At Ni, Sn1 and Sn2, a coarser mesh of k-points may change the gradient by up to a quarter, or by 0.04 × 10²¹ V/m² where it is small."]}, "run_times": {"this_property": ["Our DFT code, r²SCAN single point with electric field gradients (12 atoms, 700 k-points): 63 s on 16 vCPUs (Intel Xeon).", "Our DFT code, r²SCAN single point with electric field gradients on a coarser k-mesh as a check (12 atoms, 320 k-points): 48 s on 4 vCPUs (Intel Xeon).", "Our DFT code, r²SCAN single point (12 atoms, 320 k-points): 32 s on 16 vCPUs (Intel Xeon).", "Together these used 29 vCPU-minutes."]}}